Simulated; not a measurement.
{"formula": "Sr2BN2Br", "space_group": "R-3m", "property": "infrared spectrum", "method": {"name": "r²SCAN, from the harmonic vibrations at Γ and the Born charges", "program": "dft", "known_error": "In our tests of r²SCAN on 200 measured infrared and Raman lines of 41 crystals, half of the frequencies were within 1.6% and nine in ten within 7%, soft ones worst, but no intensity was compared with a measurement."}, "notes": ["By symmetry, the optical modes are 2A1g + 2Eg, seen in Raman spectra alone; and 3A2u + 3Eu, seen in infrared spectra alone.", "Only a few kinds of bond are examined in naming a mode's motion, so it may also stretch others.", "The lines are at their harmonic, transverse frequencies. Stability away from Γ wasn't calculated. Intensities are areas, averaged over directions and for a mole of the formula as it's written. A relative one has the largest as 100, and is null where symmetry forbids the line. Brackets give the direction of the field that is absorbed. Only the main shares of the kinetic energy are given.", "The remaining notes are on the crystal's structure and ground state.", "The gap in r²SCAN is typically 20 to 30% too narrow, by our tests."], "values": {"infrared_active_lines": 6, "strongest_line_cm-1": 1754, "its_intensity_km_per_mol": 1688, "total_intensity_km_per_mol": 3169, "highest_polar_longitudinal_frequency_cm-1": 1806, "lines": [{"frequency_cm-1": 53, "symmetry": "Eg", "relative_intensity": null, "raman_active": true, "kinetic_energy": "Sr 86%"}, {"frequency_cm-1": 80, "symmetry": "Eu (⊥ c)", "relative_intensity": 3, "raman_active": false, "kinetic_energy": "Br 73%, Sr 23%"}, {"frequency_cm-1": 124, "symmetry": "A2u (∥ c)", "relative_intensity": 5, "raman_active": false, "kinetic_energy": "Br 71%, Sr 28%"}, {"frequency_cm-1": 153, "symmetry": "A1g", "relative_intensity": null, "raman_active": true, "kinetic_energy": "Sr 100%"}, {"frequency_cm-1": 236, "symmetry": "A2u (∥ c)", "relative_intensity": 15, "raman_active": false, "kinetic_energy": "N 62%, B 24%", "motion": "shifts BN₂ groups"}, {"frequency_cm-1": 281, "symmetry": "Eu (⊥ c)", "relative_intensity": 54, "raman_active": false, "kinetic_energy": "N 56%, B 27%, Sr 17%", "motion": "shifts BN₂ groups"}, {"frequency_cm-1": 304, "symmetry": "Eg", "relative_intensity": null, "raman_active": true, "kinetic_energy": "N 86%", "motion": "turns BN₂ groups"}, {"frequency_cm-1": 601, "symmetry": "Eu (⊥ c)", "relative_intensity": 11, "raman_active": false, "kinetic_energy": "B 68%, N 32%", "motion": "bends BN₂ groups"}, {"frequency_cm-1": 1056, "symmetry": "A1g", "relative_intensity": null, "raman_active": true, "kinetic_energy": "N 100%", "motion": "stretches B–N symmetrically"}, {"frequency_cm-1": 1754, "symmetry": "A2u (∥ c)", "relative_intensity": 100, "raman_active": false, "kinetic_energy": "B 72%, N 28%", "motion": "stretches B–N antisymmetrically"}]}, "structure": {"cell": {"a": 4.121, "c": 26.585}, "sites": [["Sr", "6c", 0, 0, 0.252], ["B", "3a", 0, 0, 0], ["N", "6c", 0, 0, 0.0505], ["Br", "3b", 0, 0, 0.5]], "relaxed_in": "r²SCAN", "starting_structure": "a calculated one from the Materials Project"}, "ground_state": {"method": "r²SCAN", "program": "dft", "energy_above_hull_meV_per_atom": 0, "magnetic_order": "none"}, "notes_on_the_results": {"notes": ["The Born charges, as means over directions and each element's atoms, are 2.35 for Sr, 0.78 for B, −2.10 for N and −1.27 for Br. A line's dipole needn't follow from the mean Born charges, since their principal values run from −0.28 to 2.90 for B and from −2.84 to −1.74 for N."]}, "run_times": {"this_property": ["r²SCAN DFPT Γ-point phonons, permittivity and Born charges with their ground state (6 atoms, 100 k-points, further k-points of its own for the field's response): 24 s on 4 vCPUs (AMD EPYC)."]}}